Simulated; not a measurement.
{"formula": "Cs2KTlF6", "space_group": "Fm-3m", "property": "refractive index and optical absorption", "method": {"name": "r²SCAN by independent particles, moved to HSE06's gap, without excitons, local fields, phonons or spin–orbit coupling", "program": "dft", "known_error": "In our tests on 54 crystals with direct gaps over 1.2 eV, it missed the refractive index measured below the gap by 3% on average, while Abbe numbers were about a quarter too high, and absorption near the edge was often only half the measured."}, "notes": ["If p, d or f levels of Tl form a band edge, spin–orbit coupling mixes them, which can brighten a weak or forbidden transition, though not one that parity forbids.", "The onsets rest on HSE06's gap, which is too narrow in such halides, and leave out excitons, which lower a real edge and so take back part of that error. In our tests on five, that gap lay from 1.5 eV under the measured edge of absorption to 0.3 above it.", "The remaining notes are on the crystal's structure and ground state.", "The gap of a halide in r²SCAN is typically 25 to 35% too narrow, by our tests."], "structure": {"cell": {"a": 9.394}, "sites": [["Cs", "8c", 0.25, 0.25, 0.25], ["K", "4a", 0, 0, 0], ["Tl", "4b", 0.5, 0.5, 0.5], ["F", "24e", 0.2693, 0, 0]], "relaxed_in": "r²SCAN", "starting_structure": "a calculated one from the Materials Project"}, "values": {"refractive_index_at_long_wavelengths": 1.52, "electronic_permittivity": 2.3, "refractive_index_at_589_nm": 1.53, "abbe_number": 63, "onset_of_direct_absorption_at_1_per_μm_eV": 6.33, "onset_above_band_gap_eV": 0.48, "onset_of_direct_absorption_at_10_per_μm_eV": 6.84, "direct_absorption_at_589_nm_per_μm": 0, "efficiency_of_an_ideal_solar_cell_0.5_μm_thick_by_direct_absorption_percent": 0.0}, "ground_state": {"method": "r²SCAN", "program": "dft", "energy_above_hull_meV_per_atom": 0, "magnetic_order": "none"}, "notes_on_the_results": {"notes": ["Every transition is moved up by 1.28 eV, which makes the least direct gap 6.07 eV, as in HSE06. The band gap in HSE06 is 5.85 eV, and without phonons nothing is absorbed between the two.", "The transition across r²SCAN's least direct gap, at Γ, is forbidden or nearly so: its Kane energy 2|p|²/m is under 0.01 eV. The first transition at that point whose mean Kane energy is 1 eV or more lies 0.51 eV higher.", "Up to 13 eV, the mean ε₂, smoothed by 0.1 eV, has peaks of 2.3 at 7.3 eV, 3.1 at 8.4 eV, 2.0 at 11.4 eV and 1.4 at 12.7 eV."]}, "run_times": {"this_property": ["HSE06 single point with band energies (10 atoms, 3×3×3 k-mesh, bands at 3 k-points): 11 s on 16 vCPUs (Intel Xeon).", "r²SCAN single point with independent-particle optics (10 atoms, 5×5×5 k-mesh, 81 bands, k·p interpolation between the k-points): 18 s on 4 vCPUs (Intel Xeon).", "r²SCAN single point with independent-particle optics (10 atoms, 5×5×5 k-mesh, 1 k-point for the optics, 24 empty bands): 7 s on 4 vCPUs (Intel Xeon).", "Together these used 4.6 vCPU-minutes."]}}